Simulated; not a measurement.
{"formula": "FeRhIr", "space_group": "I4mm", "property": "Bader charges", "method": {"name": "r²SCAN, with Bader's analysis of the density", "program": "our DFT code", "known_error": "In our tests on over 100 crystals, our DFT code's and VASP's mean charges of an element differed by 0.01 e in the median, and by about 0.3 e at most, in perchlorates, where our DFT code's match a calculation with all the electrons."}, "notes": ["A Bader charge is not an oxidation state: in a salt it's usually smaller, and in an alloy it also counts how the atoms share the space.", "Our own script averages the atoms' charges, and gives any maximum of the density on a bond between two like atoms of a non-metal or metalloid to those atoms.", "Electrons between the atoms, as in an electride, count as an atom's unless the density has a maximum there.", "The values leave out spin–orbit coupling.", "The remaining notes are on the crystal's structure and ground state.", "r²SCAN puts the magnetic metals Cr, Fe and Co too low in energy beside many of their compounds, so one that has been made can seem unstable, most of all where that element is among its competing phases.", "r²SCAN can give a metal moments that are too large, or that the real one lacks, and can choose the wrong order."], "structure": {"cell": {"a": 2.721, "c": 10.856}, "sites": [["Fe", "2a", 0, 0, 0], ["Rh", "2a", 0, 0, 0.337], ["Ir", "2a", 0, 0, 0.6595]], "relaxed_in": "r²SCAN", "starting_structure": "a calculated one from the Alexandria database"}, "values": {"mean_charges_e": {"Fe": 0.67, "Rh": -0.24, "Ir": -0.43}, "mean_basin_volumes_Å3": {"Fe": 9.8, "Rh": 14.5, "Ir": 15.9}}, "ground_state": {"method": "r²SCAN", "program": "our DFT code", "energy_above_hull_meV_per_atom": 84, "magnetic_order": "antiferromagnetic"}, "run_times": {"this_property": ["Our DFT code, r²SCAN single point with Bader charges (6 atoms, 1,200 k-points, spin-polarised): 35 s on 16 vCPUs (Intel Xeon)."]}}